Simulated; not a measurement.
{"formula": "Ba2P6O17", "space_group": "P2_1", "property": "orbital make-up of the electronic states", "method": {"name": "r²SCAN, with Löwdin's projections of the states", "program": "our DFT code", "known_error": "In our tests on 61 crystals, our DFT code and VASP agreed within 0.05 eV on a centre and 1 point on a share nine times in ten, but another choice of orbitals often changes a share by 10 to 60% of itself, and typically moves a centre by 0.1 eV, or by 0.3 for an early metal's d and 0.7 for a metal's p."}, "notes": ["Our DFT code projects the states on free atoms' orbitals, made orthogonal by Löwdin's method, and our own script averages over energy, so counts and shares are approximate.", "A shell's centre is the mean energy of the middle 80% of its filled states, over all its element's atoms, and its marks are the means around their 10% and 90% points. Its count includes its share of the bonds, so a formally empty shell has one too.", "Energies are from the valence-band top, and states are counted down to −12 eV, or −17 for Ba 5p. A shell may have gaps between its marks, so its centre is a mean and needn't be a level. Weight in a distant band can pull a mark far out, and the centre too.", "The shares of the highest filled and the lowest empty state are means over any states that are degenerate with them. Those within 0.3 eV can differ, since a flatter band nearby can outweigh that state.", "The empty d shell of Ba is projected on for the shares, and not for the counts.", "The d shell of Ba is wide enough to take in part of the neighbours' states, so its weight in the filled states can be too high.", "These states are calculated without spin–orbit coupling, which would split Ba 5p.", "The remaining notes are on the crystal's structure and ground state.", "The gap in r²SCAN is typically 20 to 30% too narrow, by our tests."], "caution": "Some of these results are doubtful; see the notes after them.", "structure": {"cell": {"a": 7.388, "b": 13.424, "c": 7.46, "beta": 105.64}, "sites": [["Ba", "2a", 0.1148, 0, 0.2639], ["Ba", "2a", 0.163, 0.2163, 0.7048], ["P", "2a", 0.009, 0.7818, 0.8253], ["P", "2a", 0.0643, 0.4972, 0.2775], ["P", "2a", 0.3864, 0.6918, 0.8448], ["P", "2a", 0.3905, 0.4778, 0.8564], ["P", "2a", 0.3994, 0.7827, 0.4983], ["P", "2a", 0.4789, 0.4688, 0.2765], ["O", "2a", 0.0383, 0.3805, 0.3032], ["O", "2a", 0.0188, 0.2998, 0.9891], ["O", "2a", 0.0595, 0.5474, 0.4532], ["O", "2a", 0.0618, 0.0365, 0.8984], ["O", "2a", 0.0813, 0.1991, 0.2996], ["O", "2a", 0.2039, 0.821, 0.4327], ["O", "2a", 0.2272, 0.4104, 0.7952], ["O", "2a", 0.2374, 0.7727, 0.8556], ["O", "2a", 0.2759, 0.5082, 0.2533], ["O", "2a", 0.2939, 0.5879, 0.8676], ["O", "2a", 0.3691, 0.0316, 0.6132], ["O", "2a", 0.3971, 0.6903, 0.6374], ["O", "2a", 0.4319, 0.2077, 0.0205], ["O", "2a", 0.4638, 0.9859, 0.2433], ["O", "2a", 0.4726, 0.3598, 0.3478], ["O", "2a", 0.4964, 0.4574, 0.0725], ["O", "2a", 0.4905, 0.2532, 0.6297]], "relaxed_in": "r²SCAN", "starting_structure": "a calculated one from the Materials Project"}, "values": {"filled_shells": {"Ba 5p": {"electrons_per_atom": 6.0, "centre_eV": -9.35, "lower_mark_eV": -9.6, "upper_mark_eV": -7.6}, "P 3p": {"electrons_per_atom": 1.2, "centre_eV": -5.75, "lower_mark_eV": -10.3, "upper_mark_eV": -1.5}, "O 2p": {"electrons_per_atom": 5.0, "centre_eV": -2.79, "lower_mark_eV": -7.6, "upper_mark_eV": -0.4}}, "shares_within_0.3_eV_of_the_valence_band_top_percent": {"O 2p": 96, "P 3p": 1, "Ba 5d": 1, "the rest": 2}, "shares_within_0.3_eV_of_the_conduction_band_bottom_percent": {"O 2p": 6, "P 3p": 2, "Ba 5d": 1, "the rest": 91}, "shares_of_the_highest_filled_state_percent": {"O 2p": 97, "P 3p": 1, "the rest": 2}, "shares_of_the_lowest_empty_state_percent": {"O 2p": 4, "Ba 5d": 1, "P 3p": 1, "the rest": 94}}, "ground_state": {"method": "r²SCAN", "program": "our DFT code", "energy_above_hull_meV_per_atom": 0, "magnetic_order": "none"}, "notes_on_the_results": {"notes": ["What a shell has below the lowest energy that is counted, as in the 2s bands of N, O and F, is left out, so its count can be short. That limit may run through a band here, so the marks and centres of P 3p may depend on it.", "The highest energy at which Ba 5p holds most of the states is −9.10 eV, with no empty range between that and the next filled states.", "The rest of the states lies in shells that aren't named, such as most elements' outer s, or in no orbital, as between the atoms. At the conduction-band bottom it is so large that the named shells are a poor description. Most metals' empty p shells aren't projected on, so their neighbours' counts and shares take in part of that weight.", "The remaining notes are on the crystal's structure and ground state.", "Learned potentials relaxed some other structures of this formula and put them higher, and DFT didn't calculate them, so one may still be lower."]}, "run_times": {"this_property": ["Our DFT code, r²SCAN single point with density of states, 2 runs (50 atoms, 48 k-points, 320-point k-mesh for the density of states): 5.6 to 6.1 min each on 16 vCPUs (AMD EPYC).", "Of these, the runs added for the analysis of the shells (methods run: r²SCAN) used 98 vCPU-minutes.", "Of these, the runs added for the analysis of the band edges (methods run: r²SCAN) used 90 vCPU-minutes.", "A calculation may also rest on runs that weren't added for it."]}}